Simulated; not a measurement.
{"formula": "K4In3RuO8", "space_group": "R-3m", "property": "effective masses", "method": {"name": "r²SCAN without spin–orbit coupling or phonons, as the bare bands' conductivity masses, averaged over each edge's carriers at 300 K", "program": "The DFT code and BoltzTraP2 26.3.1"}, "notes": ["A carrier's mass is the harmonic mean over directions.", "The distance to the next band is the least at one k-point, among the states within 0.1 eV of the edge.", "The masses are averaged over magnetic domains.", "Spin–orbit coupling on its heavy atoms can change the masses markedly.", "The moments are held in their order, which a real crystal may have lost at 300 K. Another order, even of nearly the same energy, can halve or double a heavy mass.", "Values are capped at 50 mₑ. A heavier mass is only rough, and the interpolation's noise can make it far too light.", "The calculated cell is nearly 8 copies of a smaller one. That folds the bands, so the next band can be the same one, brought from another wavevector.", "The remaining notes are on the crystal's structure and ground state.", "r²SCAN can choose the wrong magnetic order, or give one to a crystal that really has none."], "caution": "Some of these results are doubtful; see the notes after them.", "values": {"electron_mass_mₑ": 8.9, "electron_masses_by_direction_mₑ": {"in the ab plane": 7.3, "along c": 16}, "electron_density_of_states_mass_mₑ": 4.1, "effective_density_of_conduction_states_at_300_K_per_cm3": 2.1e+20, "distance_to_the_next_conduction_band_of_its_spin_eV": 0.62, "hole_mass_mₑ": 6.0, "hole_masses_by_direction_mₑ": {"in the ab plane": 4.1, "along c": "over 50"}, "hole_density_of_states_mass_mₑ": 7.5, "effective_density_of_valence_states_at_300_K_per_cm3": 5.1e+20, "distance_to_the_next_valence_band_of_its_spin_eV": 0.02}, "structure": {"cell": {"a": 6.572, "c": 18.061}, "sites": [["K", "3a", 0, 0, 0], ["K", "9e", 0.5, 0, 0], ["In", "9d", 0.5, 0, 0.5], ["Ru", "3b", 0, 0, 0.5], ["O", "6c", 0, 0, 0.2294], ["O", "18h", 0.161, 0.839, 0.5601]], "relaxed_in": "r²SCAN", "starting_structure": "a calculated one from the Alexandria database"}, "ground_state": {"method": "r²SCAN", "program": "dft", "energy_above_hull_meV_per_atom": 48, "magnetic_order": "antiferromagnetic"}, "notes_on_the_results": {"notes": ["Holes: 4.13 mₑ in the ab plane and 53 along c, with a harmonic mean of 5.96. Their density-of-states mass, with all bands and valleys, is 7.48 mₑ. At the edge's own wavevector, the next band of its spin lies 0.12 eV lower. Among the states within 0.1 eV of the edge, that vertical distance falls to about 0.02 eV.", "The gap of these bands, 0.68 eV, is well under HSE06's, 2.12, so their edges may be other states than the real ones, or have other shapes.", "The remaining notes are on the crystal's structure and ground state.", "A distortion to a lower symmetry strains the crystal by up to 0.7% and shifts atoms by up to 0.04 Å, which is averaged out in the structure that is given.", "Without a U, the gap in r²SCAN of a compound with moments on an open d shell can be several times too narrow.", "The ground state leaves out spin–orbit coupling, which is strong on Ru, and can change or remove the moments, and with them the order and any gap."], "on_the_method": {"known_error": "We have no test on magnets or on bands as narrow as its electrons' and holes', whose masses depend strongly on the functional, and whose real carriers often hop as small polarons."}}, "run_times": {"this_property": ["r²SCAN single point with band energies, 5 runs (32 atoms, 90 k-points, spin-polarised): from 58 s (bands at 27 k-points) to 3.4 min (bands at 294 k-points) on 16 vCPUs, summing to 9.2 min.", "BoltzTraP2, band interpolation and Boltzmann transport (32 atoms, 8 bands, 352 irreducible k-points): 5 s on 4 vCPUs (Intel Xeon).", "Together these used 2.4 vCPU-hours."]}}